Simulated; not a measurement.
{"formula": "Ba3Si2B6O16", "space_group": "P-1", "property": "point defect", "of": {"defect": "F on O's site", "site": ["O", "2i", 0.2003, 0.3242, 0.9943]}, "method": {"name": "r²SCAN supercell at one k-point, searched from several starting structures in PBEsol, relaxed in VASP, given its energies by single points in our DFT code, corrected for its size, and set against HSE06's band edges", "program": "VASP 6.6.1 for the supercells' structures, with our DFT code for their energies, our DFT code for the band edges and the permittivity, and pydefect 0.10.1 for the correction", "known_error": "Twenty donors' levels were 0.15 eV from measured ones on average, but the seven deeper than 0.1 eV were 0.4 off and the worst 1.4; formation energies were 0.5 eV off for Schottky and Frenkel pairs, nearly all in halides, and a like calculation of neutral oxygen vacancies was 0.8 eV off. All those tests but the oxygen vacancies' had VASP's energies for the supercells, and not our DFT code's. The cells weren't relaxed again in our DFT code, which would usually change the energies only slightly. A capture's relaxation and emission peak are more sensitive to that."}, "notes": ["The remaining notes are on the crystal's structure and ground state.", "The gap in r²SCAN is typically 20 to 30% too narrow, by our tests."], "caution": "Some of these results are doubtful; see the notes after them.", "structure": {"cell": {"a": 5.032, "b": 7.572, "c": 8.547, "alpha": 77.17, "beta": 77.73, "gamma": 87.36}, "sites": [["Ba", "1a", 0, 0, 0], ["Ba", "2i", 0.1211, 0.5798, 0.7341], ["Si", "2i", 0.2589, 0.1738, 0.5595], ["B", "2i", 0.3167, 0.7597, 0.296], ["B", "2i", 0.469, 0.3047, 0.9755], ["B", "2i", 0.4787, 0.0916, 0.253], ["O", "2i", 0.0287, 0.7267, 0.3888], ["O", "2i", 0.2003, 0.3242, 0.9943], ["O", "2i", 0.2786, 0.972, 0.6724], ["O", "2i", 0.2847, 0.1783, 0.3665], ["O", "2i", 0.3551, 0.6391, 0.1784], ["O", "2i", 0.3655, 0.9451, 0.2048], ["O", "2i", 0.4041, 0.7715, 0.8954], ["O", "2i", 0.4987, 0.7057, 0.4147]], "relaxed_in": "r²SCAN", "starting_structure": "a measured one from the Crystallography Open Database"}, "values": {"host_band_gap_eV": 7.37, "stable_charges": [1, -1], "transition_levels": [{"charges": "+1/-1", "above_valence_band_eV": 4.79, "below_conduction_band_eV": 2.59}], "formation_energy_with_fermi_level_at_valence_band_top_eV": {"+1": -2.98, "0": 2.19, "-1": 6.59}, "formation_energy_with_fermi_level_in_mid_gap_eV": 0.71, "growth_for_these_energies": {"favours_the_defect": "most", "chemical_potentials_from_elements_at_0_K_eV": {"F": -4.76, "O": -4.3}, "in_equilibrium_with": ["solid BaSi₂B₂O₈ from the Materials Project", "solid B₆O from the Materials Project", "solid BaF₂ from the Materials Project", "solid Ba₃B₆O₁₁F₂ from the Materials Project"]}, "capture_of_a_carrier": {"charge_before": -1, "captures": "hole", "zero_phonon_line_eV": 4.4, "relaxation_energy_eV": null, "mean_phonon_energy_meV": null, "huang_rhys_factor": null, "classical_barrier_to_nonradiative_capture_eV": null, "emission_peak_if_radiative_eV": null, "emission_width_at_300_K_eV": null}}, "ground_state": {"method": "r²SCAN", "program": "our DFT code", "energy_above_hull_meV_per_atom": 0, "magnetic_order": "none"}, "notes_on_the_results": {"notes": ["Charges from +1 to −1 were calculated, in a supercell of 108 atoms whose images lie 10.6 Å apart. There, at one mean-value k-point, away from Γ, VASP relaxed twelve defect structures with PBEsol, and then, with r²SCAN, the best at each charge that the defect held. A relaxation stops, often at its first step in the second functional, once it is predicted to gain under 4 meV more in the first or 8 meV in the second, and that gain is counted. One that runs out of steps may have up to 50 meV left. The size correction (after Kumagai and Oba) uses a static permittivity of 7.6 to 8.7 by axis. Of three sites it is on the one that is lowest at a charge of +1, by 0.50 and 0.61 eV in PBEsol. Its other charges were started only there, and on another site its levels may differ. Of the eight sites that O has, only three were calculated.", "Aligned by the mean electrostatic potential, HSE06's valence-band top lies 0.88 eV below r²SCAN's, and its conduction-band bottom 0.29 eV above r²SCAN's, whose gap is 6.21 eV with the supercell's settings. Unless it is said below, a deep level stays put while those edges move, so its depth changes by that edge's shift.", "The formation energies and levels are from single points in our DFT code with r²SCAN, at the same k-point, on the structures that VASP relaxed: the perfect cell's and the defect's at charges of +1, 0 and −1. The elements' energies are our DFT code's too, as the chemical potentials are. The structures, the spins, the orbitals that decide which states count and the relaxation that follows a capture are VASP's. So are r²SCAN's own gap and band edges above, and the energy by which the perfect crystal traps a carrier, which therefore compares only roughly with the energies here.", "The level (+1/−1) takes more than one electron at once (negative U), and there the charge 0 lies 0.39 eV higher.", "At a charge of +1, it has 1 B at 1.41 Å, where O had 1 B at 1.33 Å. At a charge of −1, it has 1 B at 1.69 Å, where O had 1 B at 1.33 Å.", "At a charge of −1 the defect can capture a hole from the valence-band top, which frees 4.40 eV. The energy that the atoms then give to phonons is too sensitive to the small forces that were left on the initial structure, so it isn't given, and nor is what follows from it. Any error in HSE06's gap passes into these energies. This capture is at the level (0/−1), 4.40 eV above the valence-band top and 2.97 eV below the conduction-band bottom. That isn't among the levels above, since the state at a charge of 0 misses being stable by 0.39 eV where it comes nearest. In that state, with one unpaired electron and 41% of the atoms' spin on one B, it has 1 B at 1.51 Å, where O had 1 B at 1.33 Å. The hole is taken from its band's edge, though by this method it first traps itself in this crystal, by 1.07 eV, which would lower the zero-phonon line by as much.", "F₂ and O₂ are taken as no richer than at 1000 K and 1 bar, and all else is at 0 K. With the Fermi level less than 2.98 eV above the valence-band top, or less than 0.78 eV below the conduction-band bottom, its energy is below zero, so it would form until it had pushed the Fermi level back.", "Only the nearest neighbours are listed, so longer bonds may be left out. HSE06 often makes so wide a gap too narrow, by a few tenths of an eV or, in the widest, by over 2 eV, so levels may lie further from one edge or both than is given, and one just inside the true gap may be missed. The edges' error also passes into the formation energies of charged states, and of those with a shallow or localised carrier."]}, "run_times": {"this_property": ["Our DFT code, r²SCAN single point (27 atoms, 36 k-points): 5 s on 16 vCPUs (AMD EPYC).", "Our DFT code, r²SCAN single point, 4 runs (108 atoms, 1 k-point): from 31 s (charged cell) to 66 s (spin-polarised) on 4 vCPUs (Intel Xeon), summing to 2.8 min.", "Our DFT code, HSE06 single point with band energies (27 atoms, 24 k-points, bands at 3 k-points): 3.8 min on 16 vCPUs (Intel Xeon).", "Our DFT code, r²SCAN single point with band energies (27 atoms, 72 k-points, bands at 4 k-points): 12 s on 16 vCPUs (Intel Xeon).", "Our DFT code, r²SCAN DFPT Γ-point phonons, permittivity and Born charges with their ground state (27 atoms, 36 k-points, further k-points of its own for the field's response): 5 s on one H100 GPU.", "pydefect, finite-size charge corrections, 12 runs: 2 to 3 s each on 4 vCPUs, summing to 25 s.", "Its runs, timed or not, include those on the perfect crystal, and any on an element, but not those behind its hull of competing phases."]}}